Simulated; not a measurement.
{"formula": "YTiSbO6", "space_group": "P-31c", "property": "infrared spectrum", "method": {"name": "r²SCAN, from the harmonic vibrations at Γ and the Born charges", "program": "dft", "known_error": "In our tests of r²SCAN on 200 measured infrared and Raman lines of 41 crystals, half of the frequencies were within 1.6% and nine in ten within 7%, soft ones worst, but no intensity was compared with a measurement."}, "notes": ["By symmetry, the optical modes are 3A1g + 8Eg, seen in Raman spectra alone; 5A2u + 9Eu, seen in infrared spectra alone; and 4A1u + 5A2g, seen in neither.", "Only a few kinds of bond are examined in naming a mode's motion, so it may also stretch others.", "The lines are at their harmonic, transverse frequencies. Stability away from Γ wasn't calculated. Intensities are areas, averaged over directions and for a mole of the formula as it's written. A relative one has the largest as 100, and is null where symmetry forbids the line. Brackets give the direction of the field that is absorbed. Only the main shares of the kinetic energy are given.", "The values leave out spin–orbit coupling.", "The remaining notes are on the crystal's structure and ground state.", "In a wide-gap oxide of Ti, V, Nb, Ta, Mo or W, the gap in r²SCAN is typically 0 to 15% below the measured edge of absorption, by our tests."], "caution": "Some of these results are doubtful; see the notes after them.", "values": {"infrared_active_lines": 14, "strongest_line_cm-1": 294, "its_intensity_km_per_mol": 2765, "total_intensity_km_per_mol": 9898, "highest_polar_longitudinal_frequency_cm-1": 731, "lines": [{"frequency_cm-1": 109, "symmetry": "Eg", "relative_intensity": null, "raman_active": true, "kinetic_energy": "Sb 51%, O 32%, Ti 18%"}, {"frequency_cm-1": 121, "symmetry": "A2u (∥ c)", "relative_intensity": 7, "raman_active": false, "kinetic_energy": "Sb 43%, Ti 38%, Y 16%"}, {"frequency_cm-1": 122, "symmetry": "A2g", "relative_intensity": null, "raman_active": false, "kinetic_energy": "Sb 79%, Ti 16%"}, {"frequency_cm-1": 137, "symmetry": "Eu (⊥ c)", "relative_intensity": 3, "raman_active": false, "kinetic_energy": "Y 96%"}, {"frequency_cm-1": 156, "symmetry": "A2g", "relative_intensity": null, "raman_active": false, "kinetic_energy": "Ti 56%, O 38%"}, {"frequency_cm-1": 174, "symmetry": "A2u (∥ c)", "relative_intensity": 9, "raman_active": false, "kinetic_energy": "O 44%, Y 41%"}, {"frequency_cm-1": 175, "symmetry": "Eu (⊥ c)", "relative_intensity": 21, "raman_active": false, "kinetic_energy": "Y 74%"}, {"frequency_cm-1": 210, "symmetry": "Eu (⊥ c)", "relative_intensity": 2, "raman_active": false, "kinetic_energy": "O 96%"}, {"frequency_cm-1": 231, "symmetry": "A1u", "relative_intensity": null, "raman_active": false, "kinetic_energy": "Y 97%"}, {"frequency_cm-1": 254, "symmetry": "Eg", "relative_intensity": null, "raman_active": true, "kinetic_energy": "O 93%"}, {"frequency_cm-1": 294, "symmetry": "Eu (⊥ c)", "relative_intensity": 100, "raman_active": false, "kinetic_energy": "O 73%"}, {"frequency_cm-1": 296, "symmetry": "A2u (∥ c)", "relative_intensity": 6, "raman_active": false, "kinetic_energy": "O 70%, Y 16%"}, {"frequency_cm-1": 311, "symmetry": "Eg", "relative_intensity": null, "raman_active": true, "kinetic_energy": "O 76%"}, {"frequency_cm-1": 328, "symmetry": "A2g", "relative_intensity": null, "raman_active": false, "kinetic_energy": "O 86%"}, {"frequency_cm-1": 331, "symmetry": "A1u", "relative_intensity": null, "raman_active": false, "kinetic_energy": "O 100%"}, {"frequency_cm-1": 359, "symmetry": "Eu (⊥ c)", "relative_intensity": 10, "raman_active": false, "kinetic_energy": "Ti 61%, Sb 24%"}, {"frequency_cm-1": 359, "symmetry": "Eg", "relative_intensity": null, "raman_active": true, "kinetic_energy": "Ti 55%, Sb 26%, O 19%"}, {"frequency_cm-1": 371, "symmetry": "A1g", "relative_intensity": null, "raman_active": true, "kinetic_energy": "O 100%"}, {"frequency_cm-1": 421, "symmetry": "Eu (⊥ c)", "relative_intensity": 84, "raman_active": false, "kinetic_energy": "O 92%", "motion": "stretches Ti–O"}, {"frequency_cm-1": 447, "symmetry": "Eg", "relative_intensity": null, "raman_active": true, "kinetic_energy": "O 96%", "motion": "stretches Ti–O"}, {"frequency_cm-1": 471, "symmetry": "Eu (⊥ c)", "relative_intensity": 33, "raman_active": false, "kinetic_energy": "O 96%", "motion": "stretches Ti–O"}, {"frequency_cm-1": 483, "symmetry": "A2u (∥ c)", "relative_intensity": 42, "raman_active": false, "kinetic_energy": "O 69%, Ti 21%", "motion": "stretches Ti–O"}, {"frequency_cm-1": 485, "symmetry": "Eg", "relative_intensity": null, "raman_active": true, "kinetic_energy": "O 96%", "motion": "stretches Ti–O"}, {"frequency_cm-1": 523, "symmetry": "Eu (⊥ c)", "relative_intensity": 13, "raman_active": false, "kinetic_energy": "O 97%", "motion": "stretches Sb–O"}, {"frequency_cm-1": 528, "symmetry": "A2g", "relative_intensity": null, "raman_active": false, "kinetic_energy": "O 95%", "motion": "stretches Ti–O and Sb–O"}, {"frequency_cm-1": 543, "symmetry": "Eg", "relative_intensity": null, "raman_active": true, "kinetic_energy": "O 95%", "motion": "stretches Sb–O"}, {"frequency_cm-1": 574, "symmetry": "A2u (∥ c)", "relative_intensity": 22, "raman_active": false, "kinetic_energy": "O 87%", "motion": "stretches Sb–O"}, {"frequency_cm-1": 633, "symmetry": "Eu (⊥ c)", "relative_intensity": 6, "raman_active": false, "kinetic_energy": "O 94%", "motion": "stretches Sb–O"}, {"frequency_cm-1": 643, "symmetry": "Eg", "relative_intensity": null, "raman_active": true, "kinetic_energy": "O 94%", "motion": "stretches Sb–O"}, {"frequency_cm-1": 649, "symmetry": "A1g", "relative_intensity": null, "raman_active": true, "kinetic_energy": "O 100%", "motion": "stretches Ti–O and Sb–O"}, {"frequency_cm-1": 655, "symmetry": "A1u", "relative_intensity": null, "raman_active": false, "kinetic_energy": "O 100%", "motion": "stretches Ti–O and Sb–O"}, {"frequency_cm-1": 688, "symmetry": "A1u", "relative_intensity": null, "raman_active": false, "kinetic_energy": "O 97%", "motion": "stretches Sb–O"}, {"frequency_cm-1": 689, "symmetry": "A1g", "relative_intensity": null, "raman_active": true, "kinetic_energy": "O 100%", "motion": "stretches Sb–O"}, {"frequency_cm-1": 724, "symmetry": "A2g", "relative_intensity": null, "raman_active": false, "kinetic_energy": "O 76%", "motion": "stretches Sb–O and Ti–O"}]}, "structure": {"cell": {"a": 5.17, "c": 9.718}, "sites": [["Y", "2b", 0, 0, 0], ["Ti", "2c", "1/3", "2/3", 0.25], ["Sb", "2d", "2/3", "1/3", 0.25], ["O", "12i", 0.002, 0.3626, 0.1392]], "relaxed_in": "r²SCAN", "starting_structure": "a calculated one from the Alexandria database"}, "ground_state": {"method": "r²SCAN", "program": "dft", "energy_above_hull_meV_per_atom": 20, "magnetic_order": "none"}, "notes_on_the_results": {"notes": ["The second strongest line, at 421 cm⁻¹, is 84% as strong as the strongest, so a small error could make them change places.", "The Born charges, as means over directions and each element's atoms, are 4.36 for Y, 5.21 for Ti, 4.62 for Sb and −2.37 for O. A line's dipole needn't follow from the mean Born charges, since their principal values run from 3.80 to 5.92 for Ti, from 3.07 to 5.39 for Sb and from −3.38 to −1.22 for O."]}, "run_times": {"this_property": ["r²SCAN DFPT Γ-point phonons, permittivity and Born charges with their ground state (18 atoms, 48 k-points, further k-points of its own for the field's response): 72 s on 16 vCPUs (Intel Xeon)."]}}